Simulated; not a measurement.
{"formula": "ZrFe2", "space_group": "Fd-3m", "property": "relaxed structure and ground state", "method": {"name": "BEEF-vdW", "program": "VASP 6.6.1", "in_general": "The crystal is relaxed with density functional theory in VASP, a plane-wave PAW code, using BEEF-vdW, a nonlocal van der Waals functional that was trained on molecules, solids and surfaces, with spin. DFT starts from a learned potential's guess (PET-MAD or PET-OMat) where that lies near the starting structure, and from the starting structure too where the guess goes far. A few collinear magnetic orders are tried wherever a moment survives, and the relaxation keeps the starting symmetry unless such an order lowers it. All this is at 0 K, for perfectly ordered crystals, without zero-point energy, spin–orbit coupling or a Hubbard U. VASP gives the energies, forces and stresses, and our own optimiser moves the atoms and the cell, with the stress corrected for the finite cutoff."}, "structure": {"origin_choice": 2, "cell": {"a": 7.078}, "sites": [["Zr", "8a", 0.125, 0.125, 0.125], ["Fe", "16d", 0.5, 0.5, 0.5]], "relaxed_in": "BEEF-vdW", "starting_structure": "a measured one from the Crystallography Open Database", "before_relaxation": {"space_group": "Fd-3m", "origin_choice": 2, "cell": {"a": 7.087}, "sites": [["Zr", "8a", 0.125, 0.125, 0.125], ["Fe", "16d", 0.5, 0.5, 0.5]]}}, "values": {"volume_Å3_per_atom": 14.78, "density_g_per_cm3": 7.6, "formation_energy_eV_per_atom": -0.273, "band_gap_eV": 0.0, "magnetic_order": "ferrimagnetic", "net_spin_moment_μB_per_formula_unit": 3.24, "largest_atomic_spin_moment_μB": 2.1}, "measured": ["Measured at an unlisted temperature: a = 7.087 Å (Brückner et al., Physica Status Solidi 23, 475, 1967; COD 1523305). The relaxed volume is 0.4% smaller."], "notes_on_the_results": {"notes": ["Relaxed ZrFe₂: space group Fd-3m, 6 atoms in the primitive cell, 14.78 Å³ per atom, 7.60 g/cm³", "Neighbours: Zr has 12 Fe at 2.93 Å and 4 Zr at 3.07 Å. Fe has 6 Fe at 2.50 Å and 6 Zr at 2.93 Å [icosahedron].", "Formation energy: −0.273 eV per atom, from hcp Zr (space group P6_3/mmc) and ferromagnetic bcc Fe (space group Im-3m).", "Magnetism: ferrimagnetic, with a net moment of 3.24 μB per formula unit (μ₀M = 0.851 T). The moments within atomic spheres, whose radii are about 0.4 of each atom's shortest bond and so grow with it, are Zr −0.52, Fe 2.10 μB.", "This is the lowest state found from 12 collinear starts. On the structure relaxed from parallel spins, rougher runs with fewer k-points give the states these energies in meV per Fe, by the share of Fe–Fe pairs that are opposed: parallel on Fe with Zr opposed, 0; 1/4 at 2.50 Å and half at 4.33 Å, +101; 1/3 at 2.50 Å and 2/3 at 4.33 Å, +161; 2/3 at 2.50 Å and 2/3 at 4.33 Å (1.4 μB on Fe), +220. With each relaxed and with the full k-points, the best other state whose large spins aren't parallel lies 96 meV per Fe higher. The list leaves out further states, from +247 up.", "Band gap (BEEF-vdW): none, so it is a metal. The density of states at the Fermi level, averaged over about 0.1 eV, is 0.67 per eV per atom. Its spin polarisation is 3%, in favour of the minority spin."]}, "run_times": {"this_calculation": ["VASP, BEEF-vdW single point, 17 runs: from 26 s (6 atoms, 4×4×4 k-mesh, spin-polarised, light settings) to 10 min (12 atoms, 256 k-points, spin-polarised) on 16 vCPUs, summing to 41 min.", "The learned potential PET-OMat, finite-difference Hessian to precondition DFT's relaxation, 3 runs: from 8 s to 9 s (both of those: 6 atoms) on 4 vCPUs (Intel Xeon), summing to 26 s.", "VASP, BEEF-vdW relaxation, 3 runs (spin-polarised): from 2.1 min (6 atoms, 6×6×6 k-mesh, 3 steps) to 14 min (12 atoms, 108 k-points, 4 steps) on 16 vCPUs, summing to 23 min.", "VASP, BEEF-vdW single point with band energies (6 atoms, 8×8×8 k-mesh, bands at 68 k-points, spin-polarised): 3.1 min on 16 vCPUs (AMD EPYC).", "Together these used 18 vCPU-hours."]}}